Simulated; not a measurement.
{"formula": "NiO2", "space_group": "P-3m1", "property": "one free layer's structure and bands, and the energy to peel it off the crystal", "method": {"name": "r²SCAN+U+rVV10 (U = 2.4 eV on Ni), with HSE06 for the gap that is marked so", "program": "dft", "known_error": "Layers with moments or a Hubbard U are all but untested against measurement, and in our tests of r²SCAN+rVV10 on others its exfoliation energies lay within the wide scatter of measurements for three crystals and 35% under the one measurement for a fourth, the gaps of 11 monolayers were on average a fifth narrower than tunnelling spectra give on a substrate (which itself narrows them), and the ionisation energies of three dichalcogenides were within 0.15 eV of the usual values on a substrate, so that with the narrow gaps their affinities came out 0.4 to 0.6 eV too large, while wide-gap BN's ionisation energy was 1.5 eV too small. Those tests were all without HSE06."}, "notes": ["The layer's gap and levels depend on the Hubbard U, and on the program: in our tests on three such layers, two programs' gaps differed by 0.03 to 0.5 eV.", "The layer's values leave out spin–orbit coupling.", "The shortest contact between the crystal's layers is O–O.", "The layer was relaxed with about 14 Å of vacuum between its images, keeping its symmetry, and wasn't tested for distortions or unstable vibrations. Its cell is converged to about 0.3% by its stress, with any steps made between relaxations in fixed cells.", "The space group and the ground state are the bulk crystal's, as are the sizes of the errors in the later notes, though their warnings about the method hold for the layer too.", "The remaining notes are on the crystal's structure and ground state.", "In a compound of low-spin Fe, Co or Ni without moments, the gap in r²SCAN+U+rVV10 can be too wide as well as too narrow."], "caution": "Some of these results are doubtful; see the notes after them.", "structure": {"free_layer": {"layer_group_in_its_standard_setting": "p-3m1", "cell": {"a": 2.765, "b": 2.765, "gamma": 120.0}, "columns": ["element", "x", "y", "height_Å"], "atoms": [["Ni", 0.0, 0.0, 0.0], ["O", 0.3333, 0.6667, -0.947], ["O", 0.6667, 0.3333, 0.947]], "relaxed_in": "r²SCAN+U+rVV10 (U = 2.4 eV on Ni)"}, "bulk_crystal": {"cell": {"a": 2.77, "c": 4.35}, "sites": [["Ni", "1a", 0, 0, 0], ["O", "2d", "1/3", "2/3", 0.2171]], "relaxed_in": "r²SCAN+U+rVV10 (U = 2.4 eV on Ni)", "starting_structure": "a guess, made by putting other elements into another crystal's structure, and relaxing or resizing it with learned potentials"}}, "values": {"exfoliation_energy_meV_per_Å2": 22.2, "exfoliation_energy_meV_per_atom": 49, "layer_band_gap_eV": 2.19, "layer_gap_is_direct": false, "layer_least_direct_gap_eV": 2.3, "layer_valence_top_at": "a point 0.5 of the way from Γ to K", "layer_conduction_bottom_at": "a point 0.5 of the way from Γ to M", "layer_band_gap_hse06_eV": 3.24, "layer_ionisation_energy_eV": 9.14, "layer_electron_affinity_eV": 6.96, "layer_magnetic_order": "none", "layer_thickness_between_outermost_nuclei_Å": 1.89, "layer_strain_when_freed_percent": -0.2, "layer_spacing_in_the_crystal_Å": 4.35, "shortest_contact_between_layers_Å": 2.94}, "ground_state": {"method": "r²SCAN+U+rVV10", "program": "dft", "energy_above_hull_meV_per_atom": 156, "magnetic_order": "none"}, "notes_on_the_results": {"notes": ["Where the edges lie is less sure than the gap, since other valleys may come close.", "In HSE06, by the DFT code, at the same positions and without spin–orbit coupling, the layer's gap is 3.24 eV, direct or nearly so. If this gap lies between the filled and the empty d levels of Ni, HSE06 may overstate it, since in pyrite it sets such levels over 1 eV farther apart than GW does (Zhang and Jiang, 2021, Front. Chem. 9, 747972). The crystal's gap in HSE06 is 2.49 eV.", "The remaining notes are on the crystal's structure and ground state.", "The crystal's relaxation began in space group C2/m with 3 atoms in the primitive cell, and ended within 0.03 Å of the higher symmetry of space group P-3m1."]}, "run_times": {"this_property": ["r²SCAN+U+rVV10 single point, 6 runs (3 atoms): from 4 s (64 k-points, cell with vacuum) to 6 s (448 k-points) on 4 vCPUs, summing to 32 s.", "r²SCAN+U+rVV10 relaxation in a fixed cell, 3 runs (3 atoms, 64 k-points, cell with vacuum): from 5 s (3 steps) to 6 s (4 steps) on 4 vCPUs, summing to 16 s.", "r²SCAN+U+rVV10 single point with band energies, 3 runs (3 atoms, 64 k-points, cell with vacuum): from 5 s (bands at 43 k-points) to 7 s (bands at 77 k-points) on 4 vCPUs, summing to 17 s.", "HSE06 single point with band energies, 2 runs (3 atoms): 7 s (128 k-points, bands at 3 k-points, cell with vacuum) and 9 s (600 k-points, bands at 8 k-points) on 16 vCPUs (AMD EPYC).", "Together these used 8.6 vCPU-minutes."]}}